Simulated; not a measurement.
{"formula": "MnRhIr2", "space_group": "I-4m2", "property": "Mössbauer parameters", "of": {"nucleus": "193Ir"}, "method": {"name": "r²SCAN", "program": "dft", "known_error": "These runs use the DFT code's usual PAW data, as the ground state did."}, "notes": ["The hyperfine field rests on the calculated magnetic order, leaves out its orbital and dipolar parts, which can be as large, and isn't given as a value. It has hardly been tested at this nucleus, and may be several times off.", "Spin–orbit coupling is left out, which can move the gradients at and beside Ir. In our tests it moved some heavy elements' by next to nothing, and Bi's in Bi₂Se₃ by over half.", "The gradients are those of the magnetic state, whose order, uneven filling of the orbitals or slight distortion can give a site a gradient or an asymmetry that the structure's symmetry forbids.", "The remaining notes are on the crystal's structure and ground state.", "r²SCAN can give a metal moments that are too large, or that the real one lacks, and can choose the wrong order."], "caution": "Some of these results are doubtful; see the notes after them.", "values": {"sites": {"Ir1": {"isomer_shift_mm_per_s": 0.53, "quadrupole_splitting_mm_per_s": -0.53, "Vzz_1e21_V_per_m2": -3.41, "asymmetry": 0, "Vzz_axis": "along c", "contact_hyperfine_field_T": null}, "Ir2": {"isomer_shift_mm_per_s": 0.55, "quadrupole_splitting_mm_per_s": 0.39, "Vzz_1e21_V_per_m2": 2.55, "asymmetry": 0, "Vzz_axis": "along c", "contact_hyperfine_field_T": null}}, "mean_isomer_shift_mm_per_s": 0.54}, "structure": {"cell": {"a": 3.808, "c": 7.649}, "sites": [["Mn", "2a", 0, 0, 0], ["Rh", "2c", 0, 0.5, 0.25], ["Ir", "2b", 0, 0, 0.5], ["Ir", "2d", 0, 0.5, 0.75]], "relaxed_in": "r²SCAN", "starting_structure": "a calculated one from the Alexandria database"}, "ground_state": {"method": "r²SCAN", "program": "dft", "energy_above_hull_meV_per_atom": 6, "magnetic_order": "antiferromagnetic"}, "notes_on_the_results": {"notes": ["The parameters are for atoms at rest. Velocities are for the γ ray of 73 keV. The splitting has the sign of eQVzz, for the ground level's tabulated quadrupole moment Q of +751 mb (Stone, IAEA, INDC(NDS)-0833, 2021). A site's number counts its element's sites in the structure's order.", "At Ir1, a coarser mesh of k-points changes the quadrupole splitting by 0.05 mm/s.", "At Ir1 the calculation gives a contact hyperfine field of size 59.4 T.", "At Ir2 the calculation gives a contact hyperfine field of zero.", "By Löwdin's projections in the DFT code, Ir1's d orbitals hold 7.92 electrons, and dxy + dx²−y² − (dxz + dyz)/2 − dz² is +0.07, with z along the axis of Vzz; Ir2's d orbitals hold 7.96 electrons, and dxy + dx²−y² − (dxz + dyz)/2 − dz² is +0.02, with z along the axis of Vzz. These counts move charge from anions to cations, so they compare only between sites with like neighbours, and to about 0.03 electron. A positive imbalance makes Vzz more positive, but uneven p orbitals, which aren't counted, often outweigh it.", "The isomer shift is against Ir metal, from the density at the nucleus by a straight line that is fitted to the measured shifts of 7 sites. So few sites make the known error itself unsure, and five of them are complex ions, which we calculated in salts of our own choice."]}, "run_times": {"this_property": ["r²SCAN single point with electric field gradients (8 atoms, 3,584 k-points, spin-polarised): 1.9 min on 16 vCPUs (Intel Xeon).", "r²SCAN single point with electric field gradients on a coarser k-mesh as a check (8 atoms, 1,690 k-points, spin-polarised): 96 s on 4 vCPUs (Intel Xeon).", "r²SCAN single point (8 atoms, 810 k-points, spin-polarised): 3.4 min on 4 vCPUs (Intel Xeon).", "Together these used 50 vCPU-minutes."]}}